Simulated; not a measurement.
{"formula": "Ca2PbVCl8", "space_group": "P2/m", "property": "refractive index and optical absorption", "method": {"name": "r²SCAN+U+rVV10 by independent particles, moved to HSE06's gap, without excitons, local fields, phonons or spin–orbit coupling", "program": "dft", "known_error": "We have no test on magnets, and in our tests on 54 other crystals with direct gaps over 1.2 eV, it missed the refractive index measured below the gap by 3% on average."}, "notes": ["In a magnet one shift for all transitions is crude, and those within an ion's own shell, which colour many such crystals, are missing. If p, d or f levels of Pb form a band edge, spin–orbit coupling mixes them, which can brighten a weak or forbidden transition, though not one that parity forbids, and can shrink the spread between polarisations.", "Spin–orbit coupling, which is left out, narrows the band gap by an estimated 0.57 eV, and may move the onsets by as much. A solar cell's efficiency could be far from this one.", "The onsets share the error of HSE06's gap. In our tests on 44 magnetic insulators of 3d metals, HSE06 missed the measured gap, mostly an edge of absorption, by 0.7 eV on average, and was usually too wide.", "The remaining notes are on the crystal's structure and ground state.", "In our tests on five chlorides and bromides, the gap in r²SCAN with a U was up to 1.5 eV too narrow.", "With spin–orbit coupling a gap in r²SCAN+U+rVV10 is usually too narrow, so it needn't be nearer the real one than the gap without.", "r²SCAN+U+rVV10 can choose the wrong magnetic order, or give one to a crystal that really has none."], "caution": "The crystal's structure or ground state is in some doubt; see the notes after the results.", "structure": {"cell": {"a": 6.095, "b": 8.22, "c": 6.373, "beta": 90.1}, "sites": [["Ca", "2i", 0, 0.2618, 0], ["Pb", "1g", 0.5, 0, 0.5], ["V", "1h", 0.5, 0.5, 0.5], ["Cl", "2m", 0.235, 0, 0.8647], ["Cl", "2n", 0.2544, 0.5, 0.8243], ["Cl", "4o", 0.264, 0.28, 0.3459]], "relaxed_in": "r²SCAN+U+rVV10 (U = 1 eV on V)", "starting_structure": "a calculated one from the Alexandria database"}, "values": {"refractive_index_at_long_wavelengths": 1.82, "electronic_permittivity": 3.31, "refractive_index_at_589_nm": 1.86, "refractive_index_at_589_nm_by_polarisation": {"at 38° from a": 1.83, "at 38° from c": 1.85, "along b": 1.89}, "birefringence_at_long_wavelengths": 0.06, "birefringence_at_589_nm": 0.066, "abbe_number": 31, "onset_of_direct_absorption_at_1_per_μm_eV": 4.53, "onset_above_band_gap_eV": 0.83, "onset_of_direct_absorption_at_10_per_μm_eV": 5.65, "direct_absorption_at_589_nm_per_μm": 0, "efficiency_of_an_ideal_solar_cell_0.5_μm_thick_by_direct_absorption_percent": 0.1}, "ground_state": {"method": "r²SCAN+U+rVV10", "program": "dft", "energy_above_hull_meV_per_atom": 49, "magnetic_order": "antiferromagnetic", "kind_of_order_is_decided_in_this_method": false}, "notes_on_the_results": {"notes": ["Every transition is moved up by 0.77 eV, which makes the least direct gap 3.70 eV, as in HSE06. That is also its band gap.", "The transition across r²SCAN+U+rVV10's least direct gap is weak: its Kane energy 2|p|²/m is 0.01 eV, as a mean over polarisations. The first transition at that point whose mean Kane energy is 1 eV or more lies 2.43 eV higher.", "Direct absorption that is under 1 per μm, but can still matter in a thick piece, begins at the least direct gap of 3.70 eV.", "Some polarisation reaches 1 per μm at 3.86 eV, and each has done so by 4.55 eV. But they don't all reach it at once until 5.25 eV.", "Up to 11 eV, the mean ε₂, smoothed by 0.1 eV, has peaks of 3.2 at 6.2 eV and 5.2 at 7.7 eV.", "The remaining notes are on the crystal's structure and ground state.", "The magnetic order is undecided, since the lowest states are too close to rank with confidence.", "The gap depends on the order: in r²SCAN+U+rVV10 and on the same k-points, another state, with a net moment of 3.0 μB per formula unit, has a gap that is 0.15 eV narrower."]}, "run_times": {"this_property": ["HSE06 single point with band energies (24 atoms, 12 k-points, bands at 3 k-points, spin-polarised): 36 s on 16 vCPUs (Intel Xeon).", "r²SCAN+U+rVV10 single point with independent-particle optics (24 atoms, 54 k-points, 248 bands, k·p interpolation between the k-points, spin-polarised): 78 s on 16 vCPUs (AMD EPYC).", "r²SCAN+U+rVV10 single point with independent-particle optics (24 atoms, 54 k-points, 1 k-point for the optics, 80 empty bands, spin-polarised): 50 s on 16 vCPUs (Intel Xeon).", "Together these used 44 vCPU-minutes."]}}